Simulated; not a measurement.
{"material": "amorphous InGaZnO₄", "defect": "interstitial O", "method": "These results are calculated by density functional theory, in the hybrid HSE06 unless a key names another functional. The film is modelled by 6 periodic cells, with no surface, which were chosen from 8 for a low energy and a wide gap. First the learned potential PET-MAD-S 1.6 quenched them from the melt at about 60 K/ps, with springs to keep hot anions from pairing. r²SCAN then aged each by keeping whichever of over 100 local disturbances lowered it, and r²SCAN+rVV10 relaxed it to zero stress. Plain r²SCAN then relaxed its atoms once more. Each site is a random hollow of a cell. The film only relaxes about the defect, and isn't melted or annealed with it. The search can move the defect by a bond or more, and to another place at each charge. Our plane-wave PAW DFT code relaxed each charge at fixed volume and spin, first in r²SCAN (500 eV) from distorted starts and from the neighbouring charges' structures, and then in HSE06 (450 eV) from the best of those, at the k-point (¼, ¼, ¼), with Γ too for the band edges. Spin–orbit coupling and zero-point motion are left out. Charged cells have Kumagai and Oba's correction, and vertical levels that of Gake et al., both in our own code, with the film's dielectric constants from perturbation theory in r²SCAN, at Γ in one to three of its cells.", "known_error": "In our tests, mostly on vacancies, H and main-group guests in oxides and nitrides, a site's thermodynamic level in HSE06 moved by 0.05 eV in VASP at the same structures (root mean square), by 0.2 in a cell four times as large, and by 0.2 with 60% more starts, which moved a mean of six sites by 0.1. Most hardly moved, and a few by 1 eV or more. Those starts moved HSE06's vertical levels by 0.4 eV, and formation energies in both HSE06 and r²SCAN by 0.2, apart from two sites in Si₃N₄. Where we compared them, HSE06's gaps of such cells lay from about 1.5 eV under measured ones (SiO₂ and AlN) to about 1 over (Nb₂O₅), so whether a level near an edge is in a real film's gap isn't settled.", "check_against_measurements": "In HSE06, eleven vertical levels in amorphous oxides were 0.9 eV from measured absorption, photoemission and detrapping energies (root mean square), which misses our bar of 0.6, though an absorption also has the attraction that these leave out. The error in a change was 1.2 eV, against 2.1 for predicting none. HSE06's thermodynamic levels in two silicate glasses failed against redox potentials in melts: under 80% of pairs were in order, and changes were worse than predicting none. A melt compensates each charge and these cells don't, and the errors follow the defect's charge, by about 1 eV for each unit.", "definitions": "A level is the Fermi level at which two relaxed charges are equal in energy, whatever barrier lies between them. A vertical level keeps the atoms of its first charge, and has no attraction between electron and hole. Each method's edges are its own highest filled and lowest empty levels of the same cell with nothing added. They can be tail states, and they and the film's own traps can lie on the miscoordinated atoms that a fast quench leaves. U is the level at which a charge gains an electron less that at which it loses one. It is given only at sites where every carrier is on or beside the defect, so its mean needn't be the difference of the mean levels. A carrier counts as spread if under about half of it lies in a sphere of 15 atoms' volume. So small a cell can't hold a shallow, hydrogen-like state. A state with no unpaired electron is spin-restricted. Each method has its own state of each charge, which is the lowest that it found, except that one with a spread carrier has to be 0.7 eV lower to count, and one with a carrier trapped elsewhere 0.5 eV. Charges that weren't tried can be lower, as the film itself can trap further carriers. A bond is any contact within 0.45 Å of the covalent radii's sum that no third atom bridges at over 80°. Formation energies have the Fermi level at the method's own valence edge, and exchange atoms with O₂ molecules. They leave out what the glass itself gained, where undoing the defect shows a gain. An atom's spin or share is that in its Voronoi cell.", "charges_tried": ["+1", "0", "−1", "−2"], "site": "6 of 6", "place_angstrom": [6.3, 2.96, 5.78], "the_host_cells_atoms_by_number_of_bonds_in_r2scan": {"Ga": {"4": 10, "5": 4, "6": 1}, "In": {"5": 8, "6": 7}, "O": {"3": 29, "4": 31}, "Zn": {"3": 1, "4": 10, "5": 4}}, "structure_before_relaxing_made_from_the_r2scan_host": {"lattice_angstrom": [[10.852, 0.009, 0.116], [0.005, 11.096, 0.023], [0.115, 0.02, 10.898]], "positions_angstrom": {"Ga1": [1.98, 8.16, 0.97], "Ga2": [5.51, 4.21, 3.62], "Ga3": [10.78, 1.68, 2.45], "Ga4": [3.16, 4.22, 8.77], "Ga5": [2.85, 0.72, 4.8], "Ga6": [7.01, 8.14, 6.9], "Ga7": [9.15, 3.21, 10.74], "Ga8": [-0.01, 5.17, 2.72], "Ga9": [3.76, 7.09, 9.47], "Ga10": [5.55, 5.18, 7.57], "Ga11": [4.86, 7.73, 2.02], "Ga12": [4.9, 6.99, 5.09], "Ga13": [1.64, 10.48, 9.37], "Ga14": [3.97, 1.52, 7.95], "Ga15": [0.06, 2.41, 5.04], "In16": [0.74, 5.44, 10.12], "In17": [9.33, 0.13, 10.84], "In18": [3.83, 9.48, 6.91], "In19": [6.89, 8.58, 10.39], "In20": [1.81, 6.89, 6.87], "In21": [9.7, 8.4, 8.48], "In22": [9.42, 7.43, 0.89], "In23": [0.25, 2.29, 8.01], "In24": [10.63, 9.72, 3.07], "In25": [7.03, 9.74, 2.78], "In26": [8.84, 0.07, 5.67], "In27": [7.78, 1.88, 2.81], "In28": [2.65, 11.22, 1.82], "In29": [6.36, 1.34, 10.68], "In30": [6.59, 5.05, 0.94], "O31": [7.24, 0.03, 4.24], "O32": [2.4, 2.44, 8.46], "O33": [6.36, 2.83, 1.26], "O34": [9.89, 6.07, 4.13], "O35": [5.69, 9.21, 1.35], "O36": [6.45, 10.56, 9.72], "O37": [4.61, 5.48, 9.2], "O38": [4.25, 0.77, 0.54], "O39": [7.52, 0.29, 1.38], "O40": [4.84, 8.38, 10.06], "O41": [3.23, 7.75, 5.34], "O42": [2.32, 6.85, 10.66], "O43": [8.4, 1.73, 9.76], "O44": [2.53, 4.11, 10.57], "O45": [-0.14, 0.96, 6.41], "O46": [4.26, 1.05, 6.19], "O47": [8.71, 8.5, 2.8], "O48": [10.74, 3.49, 9.83], "O49": [7.59, 7.55, 8.59], "O50": [2.96, 8.03, 8.11], "O51": [9.97, 6.67, 9.68], "O52": [7.92, 4.44, 10.33], "O53": [2.38, 10.36, 5.8], "O54": [7.41, 1.24, 6.77], "O55": [4.79, 6.08, 1.21], "O56": [9.07, 9.21, 10.45], "O57": [1.63, 5.49, 5.31], "O58": [1.62, 2.02, 1.53], "O59": [10.26, 9.62, 5.09], "O60": [10.41, 0.04, 1.59], "O61": [4.02, 0.57, 3.37], "O62": [1.85, 5.41, 2.53], "O63": [0.33, 8.14, 1.71], "O64": [2.05, 2.44, 4.96], "O65": [2.31, 9.88, 11.06], "O66": [9.35, 2.55, 1.52], "O67": [4.03, 3.65, 2.54], "O68": [5.84, 9.59, 6.77], "O69": [3.09, 8.12, 2.42], "O70": [3.36, 10.88, 8.65], "O71": [6.24, 2.58, 4.07], "O72": [5.53, 6.85, 6.8], "O73": [7.85, 7.39, 5.49], "O74": [10.42, 3.55, 6.54], "O75": [10.58, 7.14, 6.85], "O76": [5.79, 7.75, 3.66], "O77": [4.19, 3.95, 7.16], "O78": [1.3, 11.23, 3.43], "O79": [8.48, 9.68, 7.24], "O80": [10.24, 5.44, 1.14], "O81": [9.61, 1.44, 4.08], "O82": [7.25, 4.56, 7.67], "O83": [7.41, 6.98, 0.69], "O84": [0.5, 0.83, 9.68], "O85": [4.46, 5.23, 4.71], "O86": [0.61, 9.52, 8.22], "O87": [7.01, 5.08, 3.0], "O88": [1.76, 5.32, 8.25], "O89": [5.48, 2.07, 8.86], "O90": [0.21, 3.41, 3.37], "Zn91": [6.93, 10.81, 7.91], "Zn92": [4.45, 10.25, 10.31], "Zn93": [3.23, 5.01, 1.14], "Zn94": [7.74, 6.73, 3.68], "Zn95": [10.51, 5.32, 5.87], "Zn96": [1.59, 2.38, 10.54], "Zn97": [7.19, 2.69, 8.01], "Zn98": [9.67, 7.8, 5.23], "Zn99": [2.2, 3.36, 3.05], "Zn100": [2.99, 4.13, 5.66], "Zn101": [5.96, 1.13, 5.34], "Zn102": [0.63, 10.22, 6.4], "Zn103": [4.82, 1.91, 2.2], "Zn104": [8.26, 5.74, 8.96], "Zn105": [2.43, 6.71, 3.83], "O106": [6.3, 2.96, 5.78]}}, "gap_in_hse06_ev": 2.77, "gap_in_r2scan_ev": 1.54, "levels": [{"charges": "+1/0", "above_valence_edge_in_hse06_ev": 1.33, "below_conduction_edge_in_hse06_ev": 1.44, "above_valence_edge_in_r2scan_ev": 0.29}, {"charges": "0/−1", "above_valence_edge_in_hse06_ev": 2.06, "below_conduction_edge_in_hse06_ev": 0.71, "above_valence_edge_in_r2scan_ev": 0.98}, {"charges": "−1/−2", "above_valence_edge_in_hse06_ev": 1.83, "below_conduction_edge_in_hse06_ev": 0.94, "above_valence_edge_in_r2scan_ev": 0.99}, {"charges": "0/−2", "above_valence_edge_in_hse06_ev": 1.94, "below_conduction_edge_in_hse06_ev": 0.83, "above_valence_edge_in_r2scan_ev": 0.98}], "vertical_levels": [{"from_charge": "+1", "to_charge": "0", "above_valence_edge_in_hse06_ev": 3.67, "below_conduction_edge_in_hse06_ev": -0.9, "notes_on_hse06": ["Here it lies within the conduction band."]}, {"from_charge": "−1", "to_charge": "−2", "above_valence_edge_in_hse06_ev": 3.79, "below_conduction_edge_in_hse06_ev": -1.02, "notes_on_hse06": ["Here it lies within the conduction band."]}, {"from_charge": "−2", "to_charge": "−1", "above_valence_edge_in_hse06_ev": 0.45, "below_conduction_edge_in_hse06_ev": 2.32}], "u_by_charge_in_hse06_ev": {"0": 0.73, "−1": -0.23}, "states_in_hse06": [{"charge": "+1", "unpaired_electrons": 1, "carriers": "on or beside the defect", "lowest_of_the_charges_tried_at_fermi_levels": "below 1.33 eV", "formation_energy_in_hse06_ev": -0.2, "formation_energy_in_r2scan_ev": 0.65, "correction_included_in_hse06_ev": 0.21, "bonds_of_the_added_O": "O at 1.32 Å", "O_atoms_that_moved_over_1.2_angstrom_and_may_have_moved_the_defect": 1, "new_bonds_between_anions": ["O82–O106 at 1.32 Å"], "atoms_with_most_spin": [{"atom": "O106", "spin": 0.69}, {"atom": "O82", "spin": 0.28, "from_the_added_atom_angstrom": 1.3, "bonds": "O at 1.32, Ga at 1.94, Zn at 2.04 Å"}], "other_minima": [{"uncorrected_energy_over_this_in_hse06_ev": 0.13, "unpaired_electrons": 1}, {"uncorrected_energy_over_this_in_hse06_ev": 0.24, "unpaired_electrons": 1, "carriers": "some trapped elsewhere in the film"}, {"uncorrected_energy_over_this_in_hse06_ev": 0.76, "unpaired_electrons": 1, "carriers": "some trapped elsewhere in the film"}], "unpaired_electrons_tried_in_either_method": [1, 3], "starts": {"HSE06": 4, "r²SCAN": 35}, "largest_force_ev_per_angstrom": 0.028, "relaxed_positions_of_atoms_that_moved_over_0.15_angstrom": {"Ga2": [5.59, 4.21, 3.78], "Ga10": [5.24, 5.14, 7.19], "O35": [5.83, 9.1, 1.35], "O37": [4.55, 5.46, 8.95], "O51": [10.11, 6.82, 9.76], "O52": [7.79, 4.33, 10.12], "O67": [4.05, 3.77, 2.73], "O77": [4.02, 3.69, 7.19], "O82": [6.99, 4.28, 7.23], "O83": [7.53, 6.81, 0.42], "O85": [4.75, 5.12, 5.15], "Zn97": [7.23, 2.49, 8.19], "Zn100": [2.84, 4.0, 5.7], "Zn104": [8.32, 6.03, 9.51], "O106": [7.6, 4.46, 6.08]}}, {"charge": "0", "unpaired_electrons": 0, "carriers": "on or beside the defect", "lowest_of_the_charges_tried_at_fermi_levels": "above 1.33 eV and below 1.94 eV", "formation_energy_in_hse06_ev": 1.13, "formation_energy_in_r2scan_ev": 0.94, "bonds_of_the_added_O": "O at 1.45, Ga at 1.87 Å", "O_atoms_that_moved_over_1.2_angstrom_and_may_have_moved_the_defect": 1, "new_bonds_between_anions": ["O82–O106 at 1.45 Å"], "other_minima": [{"uncorrected_energy_over_this_in_hse06_ev": 0.08, "unpaired_electrons": 0}, {"uncorrected_energy_over_this_in_hse06_ev": 1.15, "unpaired_electrons": 2, "carriers": "some trapped elsewhere in the film"}], "unpaired_electrons_tried_in_either_method": [0, 2], "starts": {"HSE06": 5, "r²SCAN": 41}, "largest_force_ev_per_angstrom": 0.022, "relaxed_positions_of_atoms_that_moved_over_0.15_angstrom": {"Ga2": [6.72, 4.34, 4.63], "Ga3": [10.63, 1.78, 2.39], "Ga10": [5.31, 5.17, 7.25], "In20": [1.89, 6.73, 6.79], "In28": [2.8, 11.3, 1.78], "In29": [6.18, 1.36, 10.82], "In30": [6.63, 4.95, 1.18], "O33": [6.2, 2.84, 1.44], "O37": [4.54, 5.46, 8.98], "O38": [4.12, 0.72, 0.34], "O41": [3.28, 7.52, 5.22], "O51": [10.05, 6.77, 9.77], "O52": [7.71, 4.34, 10.29], "O53": [2.46, 10.21, 5.75], "O57": [1.72, 5.32, 5.26], "O60": [10.23, 0.09, 1.68], "O61": [4.13, 0.74, 3.36], "O62": [1.67, 5.54, 2.39], "O64": [1.95, 2.24, 4.88], "O66": [9.18, 2.6, 1.51], "O67": [3.72, 3.92, 3.16], "O71": [6.43, 2.57, 4.22], "O72": [5.53, 7.01, 6.86], "O73": [7.85, 7.64, 5.43], "O77": [4.0, 3.78, 7.11], "O78": [1.56, 10.93, 3.34], "O82": [7.06, 4.39, 7.37], "O83": [7.47, 6.84, 0.48], "O85": [5.15, 5.12, 5.21], "O87": [7.39, 5.11, 3.13], "Zn92": [4.39, 10.23, 10.17], "Zn93": [3.21, 4.98, 1.3], "Zn94": [7.91, 6.9, 3.66], "Zn97": [7.17, 2.56, 8.14], "Zn99": [1.98, 3.28, 3.02], "Zn100": [3.19, 3.99, 5.29], "Zn101": [5.98, 0.98, 5.43], "Zn103": [4.87, 2.45, 2.87], "Zn104": [8.2, 6.0, 9.54], "O106": [7.8, 4.56, 6.13]}}, {"charge": "−1", "unpaired_electrons": 1, "carriers": "on or beside the defect", "formation_energy_in_hse06_ev": 3.19, "formation_energy_in_r2scan_ev": 1.91, "correction_included_in_hse06_ev": 0.02, "bonds_of_the_added_O": "Ga at 1.84, Zn at 1.94, In at 2.10 Å", "O_atoms_that_moved_over_1.2_angstrom_and_may_have_moved_the_defect": 2, "atoms_with_most_spin": [{"atom": "O87", "spin": 0.83, "from_the_added_atom_angstrom": 2.4, "bonds": "Ga at 1.98, In at 2.15 Å"}, {"atom": "O106", "spin": 0.11}], "other_minima": [{"uncorrected_energy_over_this_in_hse06_ev": 0.32, "unpaired_electrons": 1}, {"uncorrected_energy_over_this_in_hse06_ev": 1.4, "unpaired_electrons": 1, "carriers": "some spread over the cell"}, {"uncorrected_energy_over_this_in_hse06_ev": 1.51, "unpaired_electrons": 1, "carriers": "some spread over the cell"}], "unpaired_electrons_tried_in_either_method": [1], "starts": {"HSE06": 5, "r²SCAN": 29}, "largest_force_ev_per_angstrom": 0.03, "relaxed_positions_of_atoms_that_moved_over_0.15_angstrom": {"Ga1": [1.93, 8.32, 0.83], "Ga3": [10.92, 1.41, 2.45], "Ga6": [6.9, 8.05, 6.85], "Ga8": [-0.3, 4.91, 2.72], "Ga11": [4.76, 7.91, 2.04], "Ga12": [4.53, 6.84, 5.07], "Ga14": [4.01, 1.71, 7.95], "In18": [3.88, 9.66, 7.07], "In24": [10.72, 9.57, 3.11], "In25": [7.21, 9.96, 2.7], "In27": [7.99, 2.26, 2.74], "In28": [2.83, 11.01, 1.89], "O31": [7.18, -0.24, 4.45], "O34": [10.52, 6.22, 4.21], "O35": [5.9, 9.18, 1.41], "O38": [4.38, 0.73, 0.64], "O39": [7.55, 0.51, 1.44], "O41": [2.83, 7.49, 5.13], "O55": [4.7, 6.24, 1.23], "O57": [1.63, 5.16, 5.67], "O58": [1.73, 1.81, 1.47], "O60": [10.33, -0.17, 1.64], "O62": [1.7, 5.21, 2.51], "O65": [2.21, 10.01, 10.93], "O66": [9.59, 2.33, 1.27], "O69": [3.13, 8.78, 2.14], "O72": [5.39, 6.82, 6.71], "O74": [10.28, 3.42, 6.5], "O76": [5.45, 7.7, 3.75], "O77": [4.18, 3.83, 7.33], "O83": [7.41, 6.94, 0.48], "O85": [4.53, 4.98, 4.93], "O87": [8.86, 4.09, 3.45], "O88": [1.8, 5.45, 8.41], "O90": [0.27, 3.16, 3.33], "Zn94": [7.34, 6.99, 3.65], "Zn95": [10.51, 5.22, 6.0], "Zn99": [2.22, 3.24, 2.96], "Zn100": [3.03, 3.9, 5.75], "Zn105": [1.74, 6.32, 4.04], "O106": [6.84, 5.24, 2.98]}}, {"charge": "−2", "unpaired_electrons": 0, "lowest_of_the_charges_tried_at_fermi_levels": "above 1.94 eV", "formation_energy_in_hse06_ev": 5.02, "formation_energy_in_r2scan_ev": 2.9, "correction_included_in_hse06_ev": 0.39, "bonds_of_the_added_O": "Ga at 1.92, Zn at 2.00, Zn at 2.06, In at 2.06 Å", "O_atoms_that_moved_over_1.2_angstrom_and_may_have_moved_the_defect": 2, "other_minima": [{"uncorrected_energy_over_this_in_hse06_ev": 0.15, "unpaired_electrons": 0}, {"uncorrected_energy_over_this_in_hse06_ev": 0.61, "unpaired_electrons": 0}], "unpaired_electrons_tried_in_either_method": [0], "starts": {"HSE06": 3, "r²SCAN": 18}, "largest_force_ev_per_angstrom": 0.028, "relaxed_positions_of_atoms_that_moved_over_0.15_angstrom": {"Ga1": [1.89, 8.28, 0.9], "Ga3": [10.82, 1.5, 2.29], "Ga4": [3.36, 4.21, 8.95], "Ga5": [3.06, 0.77, 4.96], "Ga10": [5.64, 5.35, 7.65], "Ga11": [4.75, 7.83, 2.05], "Ga13": [1.65, 10.64, 9.33], "Ga14": [4.05, 1.72, 8.0], "In17": [8.67, 0.02, 11.0], "In18": [3.91, 9.61, 7.15], "In24": [10.46, 9.69, 2.96], "In25": [6.92, 9.71, 2.91], "In27": [7.86, 2.08, 2.75], "In28": [2.73, 10.94, 1.98], "In29": [6.03, 1.69, 10.44], "O31": [7.17, -0.28, 4.53], "O32": [2.35, 2.71, 7.77], "O35": [5.81, 9.11, 1.31], "O36": [6.65, 10.65, 9.93], "O37": [4.75, 5.6, 9.32], "O38": [4.3, 0.64, 0.69], "O39": [7.29, 0.37, 1.74], "O40": [4.82, 8.45, 9.88], "O41": [3.08, 7.56, 5.25], "O44": [2.32, 4.19, 10.67], "O46": [4.37, 1.23, 6.2], "O48": [10.46, 3.74, 9.48], "O53": [2.56, 10.32, 5.8], "O54": [7.7, 1.34, 6.61], "O55": [4.72, 6.13, 1.37], "O57": [1.62, 5.18, 5.59], "O58": [1.72, 1.85, 1.56], "O60": [10.13, -0.03, 1.42], "O64": [2.03, 2.31, 4.87], "O68": [5.89, 9.71, 6.98], "O69": [3.12, 8.69, 2.19], "O70": [3.43, 11.04, 8.68], "O74": [10.28, 3.43, 6.44], "O76": [5.68, 7.86, 3.69], "O77": [4.4, 4.05, 7.26], "O78": [1.09, 11.11, 3.25], "O82": [7.35, 4.71, 7.62], "O83": [7.41, 6.88, 0.54], "O84": [0.91, 1.17, 9.62], "O86": [0.58, 9.69, 8.19], "O88": [2.11, 5.54, 8.45], "O89": [4.04, 2.59, 9.73], "Zn91": [6.99, 11.05, 8.01], "Zn96": [2.29, 2.21, 10.63], "Zn97": [7.38, 2.85, 7.68], "Zn99": [2.2, 3.17, 3.02], "Zn100": [2.79, 3.75, 6.13], "Zn101": [6.11, 1.12, 5.39], "Zn102": [0.75, 10.21, 6.29], "Zn105": [2.58, 6.05, 4.13], "O106": [5.92, 1.68, 8.38]}}]}